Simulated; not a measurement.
{"formula": "KBaBi", "space_group": "P6_3/mmc", "property": "Bader charges", "method": {"name": "r²SCAN+rVV10, with Bader's analysis of the density", "program": "our DFT code", "known_error": "In our tests on over 100 crystals, our DFT code's and VASP's mean charges of an element differed by 0.01 e in the median, and by about 0.3 e at most, in perchlorates, where our DFT code's match a calculation with all the electrons."}, "notes": ["A Bader charge is not an oxidation state: in a salt it's usually smaller, and in an alloy it also counts how the atoms share the space.", "Our own script averages the atoms' charges, and gives any maximum of the density on a bond between two like atoms of a non-metal or metalloid to those atoms.", "The values leave out spin–orbit coupling.", "The remaining notes are on the crystal's structure and ground state.", "The ground state's two gaps alone don't show whether spin–orbit coupling has inverted the bands.", "Without spin–orbit coupling, the gap in r²SCAN+rVV10 of a compound of Pb, Bi or Po can be far wider than the real one, as it is in PbTe and Bi₂Te₃.", "With spin–orbit coupling a gap in r²SCAN+rVV10 is usually too narrow, unless the bands are inverted, so it needn't be nearer the real one than the gap without."], "structure": {"cell": {"a": 6.083, "c": 7.486}, "sites": [["K", "2a", 0, 0, 0], ["Ba", "2c", "1/3", "2/3", 0.25], ["Bi", "2d", "1/3", "2/3", 0.75]], "relaxed_in": "r²SCAN+rVV10", "starting_structure": "a calculated one from the Open Quantum Materials Database"}, "values": {"mean_charges_e": {"K": 0.7, "Ba": 1.2, "Bi": -1.9}, "mean_basin_volumes_Å3": {"K": 24.2, "Ba": 32.4, "Bi": 63.3}}, "ground_state": {"method": "r²SCAN+rVV10", "program": "our DFT code", "energy_above_hull_meV_per_atom": 0, "magnetic_order": "none"}, "run_times": {"this_property": ["Our DFT code, r²SCAN+rVV10 single point with Bader charges (6 atoms, 180 k-points): 17 s on 4 vCPUs (Intel Xeon)."]}}